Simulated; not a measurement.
{"title": "A matched pair for the selective deposition of ZrO₂: Zr(NMe₂)₄, with no inhibitor, on Cu(111) and on SiOCH", "precursor": "Zr(NMe₂)₄ [tetrakis(dimethylamido)zirconium]", "series": ["Selective deposition: each precursor, with no inhibitor, on two surfaces. The first is bare Cu(111), and the second is methylated amorphous SiO₂ (a model of SiOCH), with 2.8 Si–CH₃ and 1.4 OH per nm²", "Selective deposition: Zr(NMe₂)₄ [tetrakis(dimethylamido)zirconium], with no inhibitor, on two surfaces. The first is bare Cu(111), and the second is each member in turn"], "method": "Plane-wave PAW DFT, on periodic slabs. Learned potentials quenched any glass and proposed the poses and paths, and r²SCAN+rVV10 refined the lowest, so it gives the structures, bond lengths and charges. The other functionals' energies are single points on those structures, with hybrids only where the slab has a gap. A lower pose or path may exist, and only a few sorts of first reaction were searched.", "known_errors": "Such calculations failed our test of whether they predict a measured selectivity. A kinetic rule, which we fixed beforehand, turned their energies into a call of growth on one surface, on the other, or with no selectivity. It was right for 22 of 50 published cases (44%), where always saying “no selectivity” is right for 25. Of the 25 selective cases it got 6 and had 3 backwards, and it called 9 of the other 25 selective. Where all the functionals agreed it was right for 19 of 38. On 24 further cases it got 11, as does that same guess. This tests the slabs, the energies and that rule together, and says nothing of any one energy's accuracy. The simpler comparisons of rates that are given here weren't tested themselves, and neither they nor the methods' agreement should be read as a forecast of whether or where a film grows. Each surface is one small, ideal patch, which is taken to stay as it is. A rate is that of the most reactive site that was found, however scarce, so a face with few such sites can seem as reactive as one with many. Steps, grain boundaries, dirt, later reactions, the precursor's decomposition in the gas and the growth of nuclei are left out, so a ratio of first steps' rates isn't a film's selectivity. This method's transition states missed our check against measurements: r²SCAN+rVV10 put 18 of 19, mostly of small molecules on silicon and metals, lower against the gas than experiments do, and was off by 0.38 eV on average (76% of their mean size, or 3.7 decades in a rate at 250 °C), and rev-vdW-DF2 by 0.30 eV (59%). A second check judged r²SCAN+rVV10's mean errors by pass marks that we fixed beforehand. Its measurements are mostly of small molecules, and its desorptions mostly of weakly bound ones, near 200 K. The 55 free-energy barriers to desorption from metals were 22% off, mostly too high, which passes, but is no better than guessing one value for all (rev-vdW-DF2 was 30% off, mostly too low, and misses). Without Au and Ag r²SCAN+rVV10's error is 32%, which would miss. The 31 on bare oxides and graphite were 18% off, which passes (rev-vdW-DF2 was 29% off, and misses). The 20 prefactors of desorption were 1.5 decades off, mostly too high, which only just passes, but is no better than guessing one value for all. The 16 free-energy barriers to a first reaction on metals were 26% off, mostly too low, which misses (rev-vdW-DF2 was 26% off, mostly too low, and misses). The 14 free-energy barriers to a layer's decomposition on metals were 51% off, mostly too high, which misses, and is no better than guessing one value for all (rev-vdW-DF2 was 50% off, and misses). The worst was four times too high, in a perfect layer that left its fragments no free site, and 3 more layers gave no value. The 10 chances that a precursor reacts at a collision were 4.2 decades off, too high in 8, which misses, and is no better than guessing one value for all (rev-vdW-DF2 was 4.0 decades off, too high in 8, and misses). About half of those references are our estimates from the dose that saturates a face, whereas the calculation is for its best site. The 12 chances that H₂ or CH₄ reacts at a collision with a metal were 1.6 decades off, too high in 12, which passes (rev-vdW-DF2 was 1.0 decades off, too high in 10, and passes). The 43 full layers' densities were 27% off, which misses. On metals the outcome was right for 42 of 43 molecules that react on heating, and 18 of 27 that leave whole, which misses. Another 5 of its slowest cases hadn't ended. No rate was checked for a precursor of Mo, Ru or Hf, on a native oxide, or for any precursor on a layer. The SiOCH slab may not be in its lowest form. ", "definitions": "Energies are electronic ones, in eV, with no zero-point term. A binding energy, a top and a reaction energy count from the surface and the molecule apart, and are negative where they lie lower. A reaction's top is its highest saddle, or what stands in for one, and its products may lie higher still. Its barrier is that top above the whole molecule's bound state, as it's given. No barrier was searched between that state and the gas or a path's start, so the desorption barrier is taken as the binding's size. A reaction's values are those of the site where its path was followed, and its product may lie lower at another. A table of the fastest reaction's rates takes each method's own fastest at each temperature. A star marks what is bound to the surface, and ·H a molecule or ligand that has taken up a hydrogen.", "rates": {"about": "Rates are by transition-state theory, from each named method's energies on r²SCAN+rVV10's structures, with a value for each temperature. The spread is the range of the methods' logarithms. rev-vdW-DF2 and optB88-vdW are close kin, so their agreement shows little. Gases are ideal, with their translation, rigid rotation, symmetry number and spin. Calculated vibrations are r²SCAN+rVV10's harmonic ones, of the whole molecule and of the surface's light atoms that it engages. A small imaginary one counts as real, and any under 50 cm⁻¹ is raised to that. Estimated vibrations come from a rule of ours, which turns a gas's rigid motions into soft vibrations and is fitted to calculated ones, so their prefactors are only typical ones. On 919 calculated states, most of them outside that fit, it misses the free energy's thermal part by 12% on average (about 13-fold in a rate at 280 °C), and by far more with bulky ligands, so it's shifted to match a like calculated state where there is one. Every site is taken to cover 0.2 nm², to match the calculated one, to ignore its neighbours and to trap each molecule that strikes it while it's empty. Desorption follows from that by detailed balance. “At once” marks a constant over kT/h, about 10¹³ s⁻¹, where this theory fails and no spread is given. A reaction's rate is how fast an unreacted site is converted for good, if that were its only reaction. A product can fall back until its by-product leaves, or until a further step uses it up, which is assumed to take a second. Only the time that a site spends unreacted is counted, so a rate can exceed that step's. A reaction with no barrier, whose product lies below the bound molecule, is taken straight from the gas, with no wait as that molecule, so its rate is an upper limit. An H atom that splits off an arriving molecule on a metal is assumed not to return. The rate includes the wait for a molecule, so it can't exceed the collisions, and methods that all reach that limit may still differ on the barrier. Tunnelling, other conformers and a weakly bound molecule's free gliding are left out, so the spread isn't the whole error. These are single steps on an ideal face, and not rates of growth.", "celsius": [150, 250, 350], "pressures_Pa": {"precursor": 10}}, "surfaces": {"Cu(111)": {"is": "bare Cu(111)", "work_function_eV": {"r²SCAN+rVV10": 4.93}}, "SiOCH": {"is": "methylated amorphous SiO₂ (a model of SiOCH), with 2.8 Si–CH₃ and 1.4 OH per nm²", "note": "This is one patch of 1.5 nm² of one glass, whose sites differ from each other and from other patches'. It has strained small rings, and hollows about 5 Å deep. Its methyls are all on top, where a real low-k film also has them inside, and often pores.", "slab's_band_edges_from_the_vacuum_eV": {"r²SCAN+rVV10": {"highest_filled": -7.73, "lowest_empty": -1.43}, "HSE06-D3(BJ)": {"highest_filled": -8.57, "lowest_empty": -1.24}}}}, "precursor_on_the_clean_surfaces": {"Cu(111)": {"cell": "0.88 nm², 64 atoms before the gas, 4×4 k-points and 510 eV", "doubts": ["Some of these results are doubtful; see the notes after them."], "whole_molecule": {"held_by": "2 bonds between its N and the face's Cu and 4 bonds between its Zr and the face's Cu", "shortest_distances_Å": {"its N to the face's Cu": 2.04, "its Zr to the face's Cu": 2.91}, "its_most_stretched_bond": "Zr–N, by 12%", "bader_charge_of_the_bound_molecule_e": 0.05, "binding_energy_eV": {"r²SCAN+rVV10": -2.07, "rev-vdW-DF2": -1.43, "optB88-vdW": -1.67, "spread": "0.64 eV (31%)"}, "vibrations": "calculated", "desorption": {"log10_prefactor_per_second_at_250_C": 22.5, "log10_rate_constant_per_second": {"r²SCAN+rVV10": [-1.3, 3.3, 6.3], "rev-vdW-DF2": [6.3, 9.4, 11.5], "optB88-vdW": [3.4, 7.1, 9.6], "spread": [7.6, 6.1, 5.2]}}}, "fastest_reaction_by_r²SCAN+rVV10_at_250_C": {"equation": "Zr(NMe₂)₄ → C₈H₂₃N₄Zr* + H*, by C–H scission", "doubts": ["Some of these results are doubtful; see the notes after them."], "sort": "scission of one of its C–H bonds", "lengths_at_its_top_Å": {"C–H, parting": 1.68}, "bader_charge_of_the_gas's_atoms_at_its_end_e": 0.09, "barrier_eV": {"r²SCAN+rVV10": 0.86, "rev-vdW-DF2": 0.75, "optB88-vdW": 0.82, "spread": "0.11 eV (13%)"}, "top_eV": {"r²SCAN+rVV10": -1.21, "rev-vdW-DF2": -0.68, "optB88-vdW": -0.86, "spread": "0.53 eV (44%)"}, "reaction_energy_eV": {"r²SCAN+rVV10": -1.49, "rev-vdW-DF2": -0.93, "optB88-vdW": -1.11, "spread": "0.56 eV (38%)"}, "vibrations": "calculated and estimated", "log10_prefactor_per_second_at_250_C": 14.3, "notes_on_the_results": {"doubts": ["By r²SCAN+rVV10 at 250 °C its H could return within a second, so its rate holds only if that H is carried off.", "On its path the molecule comes near its periodic image, so the values include that contact.", "Its reaction energy is that of a lower form of the product, to which no way was calculated."]}}, "log10_rate_of_the_fastest_reaction_per_site_per_second": {"r²SCAN+rVV10": [4.2, 4.1, 4.1], "rev-vdW-DF2": [4.1, 3.0, 1.9], "optB88-vdW": [4.2, 4.1, 3.3], "spread": [0.1, 1.1, 2.2]}, "other_reactions": [{"equation": "Zr(NMe₂)₄ → Zr(NMe₂)₃* + NMe₂*", "doubts": ["Some of these results are doubtful; see the notes after them."], "r²SCAN+rVV10": {"top_eV": -1.5, "reaction_energy_eV": -1.8}, "notes_on_the_results": {"doubts": ["At 250 °C its product mostly falls back.", "On its path the molecule comes near its periodic image, so the values include that contact.", "Its reaction energy is that of a lower form of the product, to which no way was calculated."]}}], "notes_on_the_results": {"doubts": ["The bound molecule comes within 2.7 Å of its periodic image, so its energy includes that contact."]}}, "SiOCH": {"cell": "1.45 nm², 109 atoms before the gas, 1×1 k-points and 540 eV", "whole_molecule": {"held_by": "1 bond between its Zr and the face's O and 1 bond between its N and the face's Si", "shortest_distances_Å": {"its Zr to the face's O": 2.21, "its N to the face's Si": 1.95}, "its_most_stretched_bond": "Zr–N, by 14%", "bader_charge_of_the_bound_molecule_e": 0.04, "binding_energy_eV": {"r²SCAN+rVV10": -1.27, "rev-vdW-DF2": -1.06, "optB88-vdW": -1.42, "HSE06-D3(BJ)": -1.28, "ωB97M-V": -1.4, "spread": "0.36 eV (28%)"}, "vibrations": "calculated", "desorption": {"log10_prefactor_per_second_at_250_C": 22.3, "log10_rate_constant_per_second": {"r²SCAN+rVV10": [9.0, 11.6, "at once"], "rev-vdW-DF2": [11.6, "at once", "at once"], "optB88-vdW": [7.2, 10.1, 12.1], "HSE06-D3(BJ)": [9.0, 11.5, "at once"], "ωB97M-V": [7.5, 10.4, 12.3], "spread": [4.4, null, null]}}}, "fastest_reaction_by_r²SCAN+rVV10_at_250_C": {"equation": "O–H* + Zr(NMe₂)₄ → O–Zr(NMe₂)₃* + HNMe₂", "doubts": ["Some of these results are doubtful; see the notes after them."], "sort": "exchange of its NMe₂ with the face's O–H", "reaction_energy_with_the_by_product_in_the_gas_eV": {"r²SCAN+rVV10": -1.61, "rev-vdW-DF2": -1.53, "optB88-vdW": -1.79, "HSE06-D3(BJ)": -1.78, "ωB97M-V": -1.71, "spread": "0.26 eV (16%)"}, "desorption_barrier_of_the_by_product_eV": {"r²SCAN+rVV10": 0.76, "rev-vdW-DF2": 0.63, "optB88-vdW": 0.78, "HSE06-D3(BJ)": 0.66, "ωB97M-V": 0.8, "spread": "0.17 eV (22%)"}, "vibrations": "calculated", "notes_on_the_results": {"doubts": ["No barrier was found on the path to its product, so its rate is an upper limit."]}}, "log10_rate_of_the_fastest_reaction_per_site_per_second": {"r²SCAN+rVV10": [4.2, 4.1, 4.1], "rev-vdW-DF2": [4.2, 4.1, 4.1], "optB88-vdW": [4.2, 4.1, 4.1], "HSE06-D3(BJ)": [4.2, 4.1, 4.1], "ωB97M-V": [4.2, 4.1, 4.1], "spread": [0.0, 0.0, 0.0]}}}, "comparison": {"about": "These are calculated steps on ideal slabs, and no forecast of whether or where a film grows, even where the methods agree. A rule that we built on such steps called 22 of 50 published cases of selective deposition rightly (44%), where always saying “no selectivity” gets 25. What follows comes from the same states as the rates above. The precursor's uptake is how often an empty site gains it for at least a second. Where the bound molecule stays that long, every collision is assumed to count, less any that a calculated saddle before that state turns back. Otherwise it's the collisions times the chance of its likeliest reaction that leaves its central atom there. It has a range where a product can fall back or carry that atom off, or where the whole molecule, if it ignored its neighbours, would fill most sites but leaves within a second, as the further step that uses that state up takes a second or no time. Where r²SCAN+rVV10 has a by-product leave within that second, its calculated exit is the further step, and gives no range.", "log10_of_the_precursor's_uptake_on_Cu(111)_over_that_on_SiOCH": {"r²SCAN+rVV10": [0.0, 0.0, 0.0], "rev-vdW-DF2": [-0.1, -1.1, -2.2], "optB88-vdW": [0.0, -0.1, -0.9], "spread": [0.1, 1.1, 2.2]}, "at_250_C": "By r²SCAN+rVV10, on Cu(111) the precursor is taken up by reacting (Zr(NMe₂)₄ → C₈H₂₃N₄Zr* + H*, by C–H scission), at about 10^4 s⁻¹. On Cu(111) that holds only if the H that it loses doesn't return. On SiOCH the precursor is taken up by reacting (O–H* + Zr(NMe₂)₄ → O–Zr(NMe₂)₃* + HNMe₂), at about 10^4 s⁻¹. On SiOCH DFT didn't search for a barrier on the way to that path's start, so the rate may be too high. Its calculated uptake is within tenfold on the two by r²SCAN+rVV10 and optB88-vdW, but at least tenfold faster on SiOCH by rev-vdW-DF2. It's over 1 s⁻¹ on both by all 3 methods."}, "run_times": {"about": "Measured hours of all the calculations that this pair draws on, most of which other records share. A card is a GPU.", "programs": ["dft", "dft", "PET-MAD-S 1.6.0", "simple-dftd3 1.7"], "r²SCAN+rVV10": {"core_hours": 528.19}, "rev-vdW-DF2": {"core_hours": 26.44}, "optB88-vdW": {"core_hours": 47.12}, "HSE06-D3(BJ)": {"core_hours": 6.64}, "ωB97M-V": {"core_hours": 16.74, "card_hours": 0.01}, "searches, and other runs": {"core_hours": 134.6, "card_hours": 0.05}}}